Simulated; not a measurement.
{"formula": "MnZn3", "space_group": "Pm-3m", "property": "optical response and colour of a metal", "method": {"name": "r²SCAN", "program": "dft", "known_error": "In our tests on 21 metals, its reflectance near 633 nm missed the measured one by 4 percentage points in the median, but by 19 to 28 in copper, TiN and AuAl₂, and in an earlier test by 38 in VN."}, "notes": ["The spectrum is that of independent particles, without local fields or spin–orbit coupling. The free electrons' damping isn't calculated, but taken as 0.1 eV. The transitions between bands are smeared by 0.1 eV, and their lifetimes, which would smooth peaks and dips, are left out.", "A reflectance is a flat surface's at normal incidence, and the colour is that of its mirror reflection in daylight. They and ε are means over polarisations. The film is free-standing and has that mean ε, and the sunlight is AM1.5G. The sphere is far smaller than the wavelength, and a value for a range is a mean over photon energy.", "These are the figures of the magnetic order that is given, and can change much with that order. The plasma energy and colour can be far off if the moments are false. Its magnetic order, with its orbitals, has less symmetry than the structure, and so adds to any difference between polarisations. Domains, or warmth, would average that part out.", "The lowest plasmon is taken as the first energy at which ε₁ rises through zero with an ε₂ under 2, or under 5 if that zero is sharp. The strongest peak of energy loss can lie far higher. Over 8 eV ε₁ often grazes zero, so the plasmon can be many eV wide, and another zero could have counted. Its energy hasn't been tested against measurement.", "The remaining notes are on the crystal's structure and ground state.", "r²SCAN can give a metal moments that are too large, or that the real one lacks, and can choose the wrong order."], "structure": {"cell": {"a": 3.809}, "sites": [["Mn", "1a", 0, 0, 0], ["Zn", "3c", 0, 0.5, 0.5]], "relaxed_in": "r²SCAN", "starting_structure": "a measured one from the Crystallography Open Database"}, "values": {"unscreened_plasma_energy_of_free_electrons_eV": 4.49, "polarisation_of_plasmon_and_onset": "in the direction in which the crystal conducts best", "lowest_plasmon_eV": 13.87, "interband_onset_eV": null, "reflectance_percent": {"450 nm": 59, "550 nm": 60, "633 nm": 61, "650 nm": 61}, "permittivity_at_633_nm": {"ε1": -2.2, "ε2": 29}, "interband_ε2": {"0.5 eV": 28, "0.75 eV": 30, "1 eV": 26, "1.25 eV": 42, "1.5 eV": 41, "2 eV": 29, "3 eV": 19, "5 eV": 7.9}, "plasmonic_quality_−ε1/ε2_at_633_nm": 0.08, "colour_CIELAB": {"L*": 82, "a*": 1, "b*": 1, "C*": 1}, "sunlight_absorbed_by_an_opaque_piece_percent": 38, "daylight_through_a_10_nm_film_percent": 16, "width_of_hyperbolic_range_eV": null, "absorption_of_a_small_sphere_in_water_um2_per_um3": {"400 to 700 nm": 11, "700 to 1350 nm": 3.5}, "mean_interband_ε2_from_800_to_2500_nm": 34}, "ground_state": {"method": "r²SCAN", "program": "dft", "energy_above_hull_meV_per_atom": 0, "magnetic_order": "antiferromagnetic"}, "notes_on_the_results": {"notes": ["The free electrons' plasma energy is 4.49 eV (5.1 along a, 4.1 along c and 4.1 along b). The plasmon is given for light polarised in the direction in which the crystal conducts best. That polarisation's ε₁ first rises through zero at 0.98 eV, but with an ε₂ of 22 that is too damped to count as a plasmon. The lowest zero that is sharp, or has little loss, is the plasmon at 13.87 eV.", "Up to 8 eV, the mean ε₂ of the transitions between bands has a local peak of 46 at 1.4 eV. For light polarised in the direction in which the crystal conducts best, the ε₂ of the transitions between bands is already over 1 at 0.3 eV, the lowest energy that is looked at, so no onset is given. A clear window, in which it stays under 1 just above the plasmon, is looked for only where the plasmon lies under 5 eV.", "The absorption of a small sphere of it in water has no strong, clear peak between 0.5 and 5 eV, but rises to 69 μm² per μm³ by 5 eV. The sphere's plasmon needs ε₁ near −3.5 and a small ε₂.", "From 1.47 eV to 1.82 eV, ε₁ is negative for one polarisation and positive for another, and that is the widest of several such stretches. But to count as hyperbolic it has to be larger in size than ε₂ in both, and no such range is 0.05 eV wide. Within that stretch it comes nearest at 1.72 eV, where ε is −4.6 + 34i along b and 4.8 + 36i along a.", "The order of its spins splits polarisations that the structure makes alike, so its contrast between polarisations and any hyperbolic range may owe something to that order, and aren't given as values."]}, "run_times": {"this_property": ["r²SCAN single point with independent-particle optics (8 atoms, 784 k-points, 45 empty bands, spin-polarised): 31 min on 4 vCPUs (Intel Xeon)."]}}